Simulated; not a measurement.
{"film": "amorphous In–Zn oxide (In:Zn = 2:1)", "defect": "one added H", "series": "Added H atoms in amorphous In–Zn oxide (In:Zn = 2:1), from site to site", "method": "Plane-wave PAW DFT in our DFT code, at the one k-point (¼, ¼, ¼) and at the film's own fixed lattice. r²SCAN found the structures, with the middle of a smooth cutoff at 330 eV in the searches and then at 540 eV. HSE06, DD-PBE0 and HISS are single points at those structures, at 510 eV. DD-PBE0 has 1/ε∞ = 0.246 of exact exchange, by the film's calculated ε∞, and HISS is a double range-separated hybrid. An even number of electrons was relaxed without spin, and then tested for a lower magnetic state in r²SCAN, but in the hybrids only at saddles with a narrow gap. \"HSE06, relaxed\" is no single point, but has each structure converged again in HSE06. At each charge DFT relaxed starting structures about the site, and for a full shell that stayed there a learned potential proposed more. The lowest form at the site was taken, which needn't be the lowest in the cell. Where hops were searched, it then settled, step by step, into any lower minimum that it reaches with its electrons kept, either over less than 0.2 eV or, if that minimum is no hop away, by a way no higher than its lowest hop. Values are for the settled form unless they say otherwise. H was searched throughout one sphere, of radius 3.5 Å about an O, so its forms lie at different places. At +1 it's a hydroxyl. At −1 it was searched as H⁻ on metal, and separately as a hydroxyl beside two electrons that metals trap within 4.2 Å of the H, and a level takes the lower of those in each method unless it says otherwise. That second search mostly began by drawing two metals together as the O between them made way. It had no learned potential, hops or settling, so how fast its form arises is unknown, and charge 0 wasn't started from it. A hop moves an O or H by over 1.5 Å to another site, or changes what an H is bonded to. It keeps any trapped electrons at every minimum and saddle on its way, and in r²SCAN has a barrier back of at least 0.15 eV. Its barrier is r²SCAN's highest saddle over the start, with no zero-point energy or correction for images. Where it has several, those within 0.1 eV of that one were tested too, and some lower ones, as where its prefactor is large. Its rate adds the waiting time over any of them that lengthens the wait by a quarter or more in some method. An untested one may still be the slowest. A rate is along that one way, and counts no time in any minimum but the start. A hop's end may fall further. A single hop may be undone, so these aren't the activation energies of diffusion. Climbing-image nudged elastic bands (NEBs) ran towards the likeliest neighbouring minima. A saddle was sought at each hump, and any that converged was relaxed down both sides, until saddles, or NEBs with no hump, joined the two ends, or a few rounds had run. The lowest hops found are given, with each sort of end in turn. Rates are from harmonic transition-state theory with quantum modes and no thermal expansion, times Skodje and Truhlar's tunnelling factor for a parabolic barrier. A prefactor is one saddle's rate divided by exp(−barrier/kT), so it includes the zero-point energy, which the barrier leaves out. Every method's rate has r²SCAN's prefactor, in which any other mode within 15 cm⁻¹ of zero counts as 15. The modes are the whole cell's, at the lower cutoff. Structures and charges are r²SCAN's. In, Ga and Zn count as bonded to O within 2.65, 2.35 and 2.5 Å, and to H within 2.45, 2.2 and 2.25. A bond to O is broken or made if it passes that by 0.15 Å on both sides. Coordinates are in Å from the O, the vacant site, the H or the middle of two H.", "film's_making": "The film is modelled by 8 cubic, periodic and stoichiometric cells of 168 atoms, with no surface and no hydrogen of their own. A learned potential cooled each from a melt, at 30 K/ps from 1,900 to 700 K, at no pressure. Most compositions were cooled more slowly, but those like this one then tend to crystallise. r²SCAN relaxed the cells to zero pressure, though a cube keeps a shear stress of about 1 GPa, and aged them: it put a vacancy (neutral, and +2) or a proton at each O, or a hydride beside each metal atom, relaxed, undid that and relaxed again, and kept any form that was over 0.04 eV lower with no O–O or metal–metal bond. A wider search can still find lower ones. A sputtered or ALD film isn't made so, and its structure may differ.", "known_errors": "At 34 sites r²SCAN's search was repeated with twice the effort and another seed. Of their 50 lowest barriers, 37 stayed within 0.05 eV. The rest moved by a median of 24%, and three several-fold, mostly as the defect began in another form. At the full cutoff and with opposite finite differences, 12 hops' r²SCAN prefactors moved by 0.08 of a decade (root mean square; 20%), but the harmonic approximation itself wasn't tested. Converged again in cells eight times as large, in r²SCAN at the lower cutoff, 61 barriers moved by 0.10 eV (root mean square; 12% of their mean), and most where the defect rearranges the film widely. Nine more had saddles whose filled level lay over r²SCAN's conduction edge or within 0.3 eV of it, and at least four of those ionised. Even with their electrons kept at the defect, the nine fell by 25% on average (17% in HSE06 at those structures), and two by over 75%. At the same structures, 31 r²SCAN barriers differed in VASP by 0.05 eV (root mean square; 6%). Against the RPA at the same structures, 36 barriers of defects with H were on average 12% lower in r²SCAN, and 7 to 8% in HSE06 and DD-PBE0, while HISS's scattered by 12%. For 24 of bare vacancies, the root mean square difference was 5% in HSE06 and DD-PBE0, 10% in r²SCAN and 14% in HISS. ", "lab_check": "We found no measurement of single hops in a film, or of H⁻'s, so only H⁺'s long-range diffusion was tested. For H⁺ in crystalline In₂O₃, HSE06's diffusivity at 450 °C was 6 times the measured one, within our bar of 30 times, but its activation energy was 44% (0.21 eV) too high, which misses our bar of 25%. In amorphous InGaZnO₄, HSE06's diffusivity (a geometric mean of eight cells) was off from four measured ones by a factor of 12 (from the logarithms' root mean square), within the bar of 30, being about 12 times too low at 100 °C and 19 times too high at 400. Its activation energy was 54% (0.44 eV) over the slope through those four, which misses the bar of 25%, and the other methods' were 46 to 68% over. The search was widened after the first comparison, in which HSE06 had a factor of 14 and 61%. The four are from one study, by way of a later paper's figure, of films rich in H whose ratio we took to be 1:1:1, and don't lie on one line: deuterium's slope up to 200 °C is 0.89 eV, and H's from 300 °C is 1.29. In crystalline ZnO, where we set no bar as measured slopes disagree, HSE06's diffusivity at 300 °C was about 85 times two measured ones, which traps may lower. Models of films' anneals and transistors' drift that were built on like calculations have missed their tests against measurements.", "cell": {"atoms": "In48 Zn24 O96", "side_Å": 13.02, "film's_density_g/cm³": 6.48}, "site": "cell 4, site 82, an O that was chosen at random, apart from its cell's others", "charges": [{"charge": "+1", "start": {"hydrogen_is": "a hydroxyl", "hydrogen": [{"nearest_O_Å": 1.012, "next_O_Å": 1.61, "between_those_O_Å": 2.62, "nearest_O's_metals": "In at 2.19 Å (6 O), In at 2.22 Å (6 O), In at 2.25 Å (6 O)", "Bader_charge_e": 0.63}]}, "search": "27 relaxations at neighbouring places, 51 NEBs and 59 saddles", "hops": [{"hop": "the proton moves to another O", "saddles_on_the_way": 2, "H_moves_Å": [1.86], "film's_change": {"furthest_move": "In by 1.01 Å", "move_over_0.5_Å": "1 In and 1 O", "bonds_broken": "2 In–O", "bonds_made": "1 In–O"}, "saddle": {"its_unstable_mode_moves_most": "H", "hydrogen": [{"nearest_O_Å": 1.134, "next_O_Å": 1.33, "between_those_O_Å": 2.43, "nearest_O's_metals": "In at 2.11 Å (4 O), In at 2.14 Å (5 O), In at 2.19 Å (5 O)", "Bader_charge_e": 0.61}], "atoms_within_3.5_Å_of_the_moving_H_xyz": "H 0.00 0.00 0.00; O -0.67 -0.91 0.00; O 0.40 1.27 0.04; In -1.67 0.20 1.53; O 1.92 -1.40 -0.37; In -1.47 -0.43 -1.89; In 2.49 0.76 0.02; In 0.38 -2.84 0.04; O -0.20 -0.79 2.85; Zn 0.31 2.55 1.64; Zn -0.18 2.90 -1.20; O -3.18 0.24 0.09; O 0.18 -1.30 -2.91; O -1.48 1.54 -2.43; O 2.34 0.95 2.19; O -1.66 2.25 2.05", "imaginary_wavenumber_cm⁻¹": 553}, "end": {"hydrogen_is": "a hydroxyl", "hydrogen": [{"nearest_O_Å": 0.991, "next_O_Å": 1.73, "between_those_O_Å": 2.7, "nearest_O's_metals": "Zn at 2.11 Å (4 O), In at 2.17 Å (6 O), Zn at 2.20 Å (5 O)", "Bader_charge_e": 0.59}]}, "end_over_the_start_eV": {"r²SCAN": 0.19, "HSE06": 0.05, "DD-PBE0": 0.06, "HISS": -0.07, "HSE06, relaxed": 0.05}, "barrier_eV": {"r²SCAN": 0.49, "HSE06": 0.39, "DD-PBE0": 0.4, "HISS": 0.34, "HSE06, relaxed": 0.39}, "barrier's_range_across_methods": {"eV": 0.14, "percent_of_their_mean": 36}, "zero-point_change_eV": -0.05, "rates": {"100 °C": {"prefactor_THz": 19.0, "log10_of_the_rate_per_second": {"r²SCAN": 6.7, "HSE06": 8.0, "DD-PBE0": 7.9, "HISS": 8.7, "HSE06, relaxed": 8.1}, "range_in_decades": 1.9, "H's_rate_over_D's": 2.7}, "250 °C": {"prefactor_THz": 11.0, "log10_of_the_rate_per_second": {"r²SCAN": 8.3, "HSE06": 9.2, "DD-PBE0": 9.2, "HISS": 9.7, "HSE06, relaxed": 9.3}, "range_in_decades": 1.4, "H's_rate_over_D's": 2.0}, "400 °C": {"prefactor_THz": 7.9, "log10_of_the_rate_per_second": {"r²SCAN": 9.3, "HSE06": 10.0, "DD-PBE0": 9.9, "HISS": 10.3, "HSE06, relaxed": 10.0}, "range_in_decades": 1.1, "H's_rate_over_D's": 1.8}}}, {"hop": "the proton moves to another O", "saddles_on_the_way": 2, "at_the_highest": "H turns on its O", "H_moves_Å": [3.04], "film's_change": {"furthest_move": "In by 0.83 Å", "move_over_0.5_Å": "1 In and 1 O", "bonds_broken": "1 In–O", "bonds_made": "1 In–O"}, "saddle": {"its_unstable_mode_moves_most": "H", "hydrogen": [{"nearest_O_Å": 0.98, "next_O_Å": 1.92, "between_those_O_Å": 2.76, "nearest_O's_metals": "In at 2.12 Å (5 O), In at 2.28 Å (6 O), In at 2.58 Å (6 O)", "Bader_charge_e": 0.58}], "atoms_within_3.5_Å_of_the_moving_H_xyz": "H 0.00 0.00 0.00; O -0.02 0.00 -0.98; O 0.87 0.81 1.51; In -0.28 2.21 0.34; In 1.60 -1.35 -1.17; O -1.80 2.12 -1.12; O 1.86 -2.27 0.70; In -0.20 1.50 -2.69; In 2.25 -0.83 2.16; O -1.71 1.96 1.99; In -0.48 0.60 3.19; O 3.00 0.31 -1.45; O -2.75 -1.60 -1.05; O 1.29 2.95 -1.05; O 0.44 -2.18 -2.70", "imaginary_wavenumber_cm⁻¹": 238}, "end": {"hydrogen_is": "a hydroxyl", "hydrogen": [{"nearest_O_Å": 0.98, "next_O_Å": 2.12, "between_those_O_Å": 3.09, "nearest_O's_metals": "In at 2.17 Å (5 O), In at 2.25 Å (6 O), In at 2.30 Å (5 O)", "Bader_charge_e": 0.59}]}, "end_over_the_start_eV": {"r²SCAN": 0.03, "HSE06": 0.02, "DD-PBE0": 0.02, "HISS": 0.01, "HSE06, relaxed": 0.02}, "barrier_eV": {"r²SCAN": 0.74, "HSE06": 0.72, "DD-PBE0": 0.72, "HISS": 0.73, "HSE06, relaxed": 0.72}, "barrier's_range_across_methods": {"eV": 0.02, "percent_of_their_mean": 3}, "zero-point_change_eV": -0.03, "rates": {"100 °C": {"prefactor_THz": 470.0, "log10_of_the_rate_per_second": {"r²SCAN": 4.6, "HSE06": 4.9, "DD-PBE0": 4.9, "HISS": 4.8, "HSE06, relaxed": 4.9}, "range_in_decades": 0.3, "H's_rate_over_D's": 1.2}, "250 °C": {"prefactor_THz": 510.0, "log10_of_the_rate_per_second": {"r²SCAN": 7.5, "HSE06": 7.8, "DD-PBE0": 7.7, "HISS": 7.6, "HSE06, relaxed": 7.8}, "range_in_decades": 0.2, "H's_rate_over_D's": 1.1}, "400 °C": {"prefactor_THz": 550.0, "log10_of_the_rate_per_second": {"r²SCAN": 9.2, "HSE06": 9.3, "DD-PBE0": 9.3, "HISS": 9.2, "HSE06, relaxed": 9.3}, "range_in_decades": 0.2, "H's_rate_over_D's": 1.1}}}, {"hop": "the proton moves to another O", "saddles_on_the_way": 2, "H_moves_Å": [2.62], "film's_change": {"furthest_move": "In by 0.87 Å", "move_over_0.5_Å": "1 In and 1 O", "bonds_broken": "2 In–O", "bonds_made": "1 In–O"}, "saddle": {"its_unstable_mode_moves_most": "H", "hydrogen": [{"nearest_O_Å": 1.143, "next_O_Å": 1.32, "between_those_O_Å": 2.44, "nearest_O's_metals": "In at 2.13 Å (5 O), In at 2.23 Å (5 O), In at 2.31 Å (6 O)", "Bader_charge_e": 0.59}], "atoms_within_3.5_Å_of_the_moving_H_xyz": "H 0.00 0.00 0.00; O -0.43 -0.10 -1.05; O 0.36 0.40 1.20; In -0.92 1.88 0.03; In 0.99 -1.66 -1.36; In 1.75 -1.24 1.97; O 2.45 -0.04 -1.68; O 1.28 -2.64 0.49; O 0.78 2.69 -1.21; In -1.02 0.21 2.91; In -0.75 1.05 -2.94; O -2.24 1.57 1.72; O -2.44 1.78 -1.40", "imaginary_wavenumber_cm⁻¹": 600}, "end": {"hydrogen_is": "a hydroxyl", "hydrogen": [{"nearest_O_Å": 0.974, "next_O_Å": 1.9, "between_those_O_Å": 2.68, "nearest_O's_metals": "In at 2.24 Å (6 O), In at 2.31 Å (6 O), In at 2.42 Å (6 O)", "Bader_charge_e": 0.57}]}, "end_over_the_start_eV": {"r²SCAN": 0.34, "HSE06": 0.27, "DD-PBE0": 0.28, "HISS": 0.22, "HSE06, relaxed": 0.27}, "barrier_eV": {"r²SCAN": 0.77, "HSE06": 0.74, "DD-PBE0": 0.75, "HISS": 0.77, "HSE06, relaxed": 0.74}, "barrier's_range_across_methods": {"eV": 0.03, "percent_of_their_mean": 4}, "zero-point_change_eV": -0.11, "rates": {"100 °C": {"prefactor_THz": 320.0, "log10_of_the_rate_per_second": {"r²SCAN": 4.1, "HSE06": 4.5, "DD-PBE0": 4.4, "HISS": 4.1, "HSE06, relaxed": 4.5}, "range_in_decades": 0.4, "H's_rate_over_D's": 3.1}, "250 °C": {"prefactor_THz": 140.0, "log10_of_the_rate_per_second": {"r²SCAN": 6.7, "HSE06": 7.0, "DD-PBE0": 6.9, "HISS": 6.7, "HSE06, relaxed": 7.0}, "range_in_decades": 0.3, "H's_rate_over_D's": 2.2}, "400 °C": {"prefactor_THz": 87.0, "log10_of_the_rate_per_second": {"r²SCAN": 8.1, "HSE06": 8.4, "DD-PBE0": 8.3, "HISS": 8.2, "HSE06, relaxed": 8.4}, "range_in_decades": 0.2, "H's_rate_over_D's": 1.8}}}], "notes": ["It also shifts to and from a neighbouring place, over less than 0.2 eV and with too low a barrier back to count as a hop."]}, {"charge": "−1", "start": {"hydrogen_is": "H on metal", "hydrogen": [{"nearest_O_Å": 2.472, "its_metals": "In at 1.81 Å (5 O), Zn at 2.19 Å (4 O)", "Bader_charge_e": -0.45}]}, "search": "22 relaxations at neighbouring places, 11 NEBs and 19 saddles", "ionising": "It can give electrons to the conduction band, as it becomes a hydroxyl. In r²SCAN the lowest such way found has its top 0.82 eV over the start. That is only an upper bound, and has no rate, since the band lies well over its true edge at this k-point. That way is lower than any hop that was found at this charge, so in r²SCAN it would probably ionise first.", "hops": [{"hop": "H moves among the metals", "saddles_on_the_way": 1, "H_moves_Å": [3.25], "film's_change": {"furthest_move": "O by 1.60 Å", "move_over_0.5_Å": "5 O and 1 In", "bonds_broken": "2 In–O and 1 Zn–O", "bonds_made": "2 In–O and 1 Zn–O"}, "saddle": {"its_unstable_mode_moves_most": "H", "hydrogen": [{"nearest_O_Å": 2.415, "its_metals": "Zn at 1.78 Å (4 O), In at 2.23 Å (4 O)", "Bader_charge_e": -0.47}], "atoms_within_3.5_Å_of_the_moving_H_xyz": "H 0.00 0.00 0.00; Zn -1.46 0.82 0.59; In 0.85 -1.28 1.61; O -1.16 -0.74 1.99; O 0.42 1.83 -1.53; O 2.10 -1.33 -0.15; In 2.13 0.61 -1.14; In -1.25 0.76 -2.18; O -2.61 -0.44 -0.77; O -0.66 2.00 2.01; O 2.46 1.78 0.52; Zn 1.14 2.53 1.66; O -2.54 2.28 -0.32; In -2.58 -2.34 0.05", "imaginary_wavenumber_cm⁻¹": 121}, "end": {"hydrogen_is": "H on metal", "hydrogen": [{"nearest_O_Å": 2.433, "its_metals": "Zn at 1.83 Å (4 O), In at 1.85 Å (5 O)", "Bader_charge_e": -0.41}]}, "end_over_the_start_eV": {"r²SCAN": 0.5, "HSE06": 0.68, "DD-PBE0": 0.67, "HISS": 0.84, "HSE06, relaxed": 0.65}, "barrier_eV": {"r²SCAN": 1.16, "HSE06": 1.34, "DD-PBE0": 1.33, "HISS": 1.53, "HSE06, relaxed": 1.32}, "barrier's_range_across_methods": {"eV": 0.37, "percent_of_their_mean": 28}, "zero-point_change_eV": -0.07, "rates": {"100 °C": {"prefactor_THz": 270.0, "log10_of_the_rate_per_second": {"r²SCAN": -1.2, "HSE06": -3.6, "DD-PBE0": -3.6, "HISS": -6.2, "HSE06, relaxed": -3.4}, "range_in_decades": 5.0, "H's_rate_over_D's": 1.3}, "250 °C": {"prefactor_THz": 190.0, "log10_of_the_rate_per_second": {"r²SCAN": 3.1, "HSE06": 1.4, "DD-PBE0": 1.4, "HISS": -0.5, "HSE06, relaxed": 1.6}, "range_in_decades": 3.6, "H's_rate_over_D's": 1.2}, "400 °C": {"prefactor_THz": 170.0, "log10_of_the_rate_per_second": {"r²SCAN": 5.6, "HSE06": 4.2, "DD-PBE0": 4.2, "HISS": 2.8, "HSE06, relaxed": 4.3}, "range_in_decades": 2.8, "H's_rate_over_D's": 1.2}}}, {"hop": "H moves among the metals", "saddles_on_the_way": 1, "H_moves_Å": [3.62], "film's_change": {"furthest_move": "O by 1.63 Å", "move_over_0.5_Å": "3 O", "bonds_broken": "3 In–O", "bonds_made": "1 In–O and 3 Zn–O"}, "saddle": {"its_unstable_mode_moves_most": "H", "hydrogen": [{"nearest_O_Å": 2.107, "its_metals": "In at 1.71 Å (5 O), Zn at 2.10 Å (5 O)", "Bader_charge_e": -0.27}], "atoms_within_3.5_Å_of_the_moving_H_xyz": "H 0.00 0.00 0.00; In 1.11 -1.01 0.81; Zn -1.68 1.18 -0.42; O -1.89 -0.47 0.80; O -0.09 1.33 -1.89; O 2.16 1.26 0.10; O -0.86 2.22 1.09; O 2.03 -1.24 -1.22; Zn -1.18 0.79 2.38; Zn 1.02 2.61 0.86; In 2.01 0.84 -1.96; O 0.43 -3.11 0.41; O 0.84 -0.76 2.97; In -2.65 -1.95 -0.76; O -2.89 -0.19 -1.80", "imaginary_wavenumber_cm⁻¹": 147}, "end": {"hydrogen_is": "H on metal", "hydrogen": [{"nearest_O_Å": 2.392, "its_metals": "In at 1.94 Å (4 O), In at 2.44 Å (6 O)", "Bader_charge_e": -0.46}]}, "end_over_the_start_eV": {"r²SCAN": 0.93, "HSE06": 1.01, "DD-PBE0": 1.01, "HISS": 1.2}, "barrier_eV": {"r²SCAN": 1.37, "HSE06": 1.31, "DD-PBE0": 1.32, "HISS": 1.37, "HSE06, relaxed": 1.27}, "barrier's_range_across_methods": {"eV": 0.09, "percent_of_their_mean": 7}, "zero-point_change_eV": -0.02, "rates": {"100 °C": {"prefactor_THz": 280.0, "log10_of_the_rate_per_second": {"HSE06": -3.3, "DD-PBE0": -3.4, "HISS": -4.0, "HSE06, relaxed": -2.8}, "range_in_decades": 1.3, "H's_rate_over_D's": 1.0}, "250 °C": {"prefactor_THz": 310.0, "log10_of_the_rate_per_second": {"HSE06": 1.8, "DD-PBE0": 1.8, "HISS": 1.3, "HSE06, relaxed": 2.2}, "range_in_decades": 0.9, "H's_rate_over_D's": 1.1}, "400 °C": {"prefactor_THz": 330.0, "log10_of_the_rate_per_second": {"HSE06": 4.7, "DD-PBE0": 4.6, "HISS": 4.3, "HSE06, relaxed": 5.0}, "range_in_decades": 0.7, "H's_rate_over_D's": 1.1}}, "notes": ["At the saddle, in r²SCAN, the highest filled level lies over the conduction edge or within 0.3 eV of it, so in a larger cell the band may take its electrons.", "At the end, in r²SCAN, the highest filled level lies over the conduction edge or within 0.3 eV of it, so in a larger cell the band may take its electrons.", "At the end, relaxing in HSE06 led to another structure, with a move of 0.7 Å, so that has no value."]}]}], "note_on_the_runs": "A run of rough relaxations has up to four, with the time of all and the steps of the longest.", "run_times": ["rough r²SCAN relaxations of a search, in our DFT code, 4 runs (169 atoms): 466 to 566 s each on 4 vCPUs (AMD EPYC).", "rough r²SCAN bands, with their saddles and descents, in our DFT code, 62 runs (169 atoms): 96 to 2,060 s each on 8 vCPUs (AMD EPYC).", "rough r²SCAN relaxations of a search, in our DFT code, 10 runs (169 atoms): 83 to 400 s each on 8 vCPUs (AMD EPYC).", "r²SCAN saddle search and single point, in our DFT code, 6 runs (169 atoms): 250 to 516 s each on 8 vCPUs (AMD EPYC).", "single points in HSE06, DD-PBE0, HISS, with the search for lower states, in our DFT code, 8 runs (169 atoms): 37 to 114 s each on one H200.", "HSE06 saddle search and single point, in our DFT code, 4 runs (169 atoms): 28 to 35 s each on one H200.", "r²SCAN relaxation and single point, in our DFT code, 5 runs (169 atoms): 179 to 282 s each on 8 vCPUs (AMD EPYC).", "single points in HSE06, DD-PBE0, HISS, with the search for lower states, in our DFT code, 2 runs (169 atoms): 47 to 53 s each on one H100.", "HSE06 relaxation and single point, in our DFT code, 3 runs (169 atoms): 25 to 32 s each on one H200.", "the whole cell's rough r²SCAN force constants, by finite differences, in our DFT code, 2 runs (169 atoms): 214 to 238 s each on one H100.", "the whole cell's rough r²SCAN force constants, by finite differences, in our DFT code, 5 runs (169 atoms): 177 to 233 s each on one H200.", "HSE06 saddle search and single point, in our DFT code (169 atoms): 34 s on one H100.", "HSE06 relaxation and single point, in our DFT code, 2 runs (169 atoms): 26 to 33 s each on one H100."]}